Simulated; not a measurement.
{"formula": "MgGe2O5", "space_group": "P-1", "property": "Seebeck coefficient against doping and temperature", "of": {"carriers": "electrons"}, "method": {"name": "Boltzmann equation at a constant relaxation time, on r²SCAN's bands with spin–orbit coupling", "program": "The DFT code and BoltzTraP2 26.3.1"}, "notes": ["BoltzTraP2 interpolated the bands from 237 k-points that symmetry leaves distinct, and misses further points near the edges by about 1 meV.", "Each mass is that of one parabolic band with as many electrons and the same conductivity or Seebeck coefficient.", "The values without an axis are for grains of all orientations side by side. In so low a symmetry the axes are the conductivity's principal ones, which are found anew at each doping and temperature.", "While one sign of carrier conducts, the coefficient depends on how the relaxation time changes with energy, and not on its length. The second set of values has scattering in proportion to the density of states, which in doped crystals missed measurements by more, nearly always falling short, and sometimes had the wrong sign.", "The highest power factor is sought among the dopings of 10¹⁷ to 10²¹ per cm³ that give the coefficient the carriers' own sign, and leave the Fermi level within 0.5 eV of the gap.", "Doping only moves the Fermi level in the static crystal's bands, which is crude at 10²¹ per cm³. Phonon drag and polarons are left out, and whether the crystal can be so doped or so heated isn't calculated.", "The remaining notes are on the crystal's structure and ground state.", "The gap in r²SCAN is typically 20 to 30% too narrow, by our tests."], "caution": "Some of these results are doubtful; see the notes after them.", "structure": {"cell": {"a": 5.081, "b": 5.491, "c": 6.727, "alpha": 105.87, "beta": 97.64, "gamma": 111.55}, "sites": [["Mg", "2i", 0.3628, 0.7321, 0.2604], ["Ge", "1a", 0, 0, 0], ["Ge", "1b", 0, 0, 0.5], ["Ge", "2i", 0.3083, 0.678, 0.7593], ["O", "2i", 0.0087, 0.356, 0.1507], ["O", "2i", 0.1215, 0.9542, 0.2504], ["O", "2i", 0.2847, 0.8559, 0.5776], ["O", "2i", 0.3122, 0.359, 0.6218], ["O", "2i", 0.408, 0.1965, 0.0045]], "relaxed_in": "r²SCAN", "starting_structure": "a guess, made by putting other elements into another crystal's structure, and relaxing or resizing it with learned potentials"}, "values": {"net_doping_per_cm3": [1e+18, 1e+19, 1e+20, 1e+21], "seebeck_coefficient_microvolt_per_K": {"300 K": [-355, -170, -48, null], "600 K": [-445, -252, -93, null], "900 K": [-499, -304, -129, null]}, "seebeck_coefficient_with_scattering_by_density_of_states_microvolt_per_K": {"300 K": [-305, -129, -28, null], "600 K": [-395, -204, -58, null], "900 K": [-447, -253, -86, null]}, "seebeck_coefficient_by_axis_microvolt_per_K": {"best conducting": {"300 K": [-355, -170, -49, null], "600 K": [-446, -252, -94, null], "900 K": [-500, -305, -131, null]}, "second": {"300 K": [-355, -170, -48, null], "600 K": [-445, -252, -92, null], "900 K": [-498, -303, -129, null]}, "third": {"300 K": [-354, -169, -48, null], "600 K": [-444, -251, -92, null], "900 K": [-498, -303, -128, null]}}, "conductivity_over_relaxation_time_1e18_per_ohm_m_s": {"300 K": [0.081, 0.8, 7.4, null], "600 K": [0.078, 0.78, 7.3, null], "900 K": [0.076, 0.75, 7.1, null]}, "conductivity_over_relaxation_time_by_axis_1e18_per_ohm_m_s": {"best conducting": {"300 K": [0.087, 0.86, 8.0, null], "600 K": [0.084, 0.84, 7.9, null], "900 K": [0.082, 0.81, 7.7, null]}, "second": {"300 K": [0.083, 0.82, 7.6, null], "600 K": [0.08, 0.8, 7.4, null], "900 K": [0.077, 0.77, 7.2, null]}, "third": {"300 K": [0.073, 0.73, 6.6, null], "600 K": [0.071, 0.7, 6.5, null], "900 K": [0.068, 0.67, 6.3, null]}}, "fermi_level_above_the_conduction_band_bottom_eV": {"300 K": [-0.04, 0.04, 0.22, null], "600 K": [-0.14, -0.01, 0.21, null], "900 K": [-0.26, -0.07, 0.19, null]}, "conductivity_mass_in_electron_masses": {"300 K": [0.35, 0.35, 0.38, null], "600 K": [0.36, 0.36, 0.39, null], "900 K": [0.37, 0.38, 0.4, null]}, "seebeck_mass_in_electron_masses": {"300 K": [0.34, 0.34, 0.35, null], "600 K": [0.34, 0.34, 0.35, null], "900 K": [0.35, 0.35, 0.36, null]}, "highest_power_factor_over_relaxation_time_1e10_W_per_m_K2_s": {"300 K": 2.4, "600 K": 6.6, "900 K": 12}, "doping_at_that_power_factor_per_cm3": {"300 K": 2e+19, "600 K": 5e+19, "900 K": 9e+19}, "seebeck_coefficient_at_that_power_factor_microvolt_per_K": {"300 K": -130, "600 K": -135, "900 K": -134}, "gap_of_these_bands_eV": 3.49}, "ground_state": {"method": "r²SCAN", "program": "dft", "energy_above_hull_meV_per_atom": 33, "magnetic_order": "none"}, "notes_on_the_results": {"notes": ["The bands have a gap of 3.49 eV, against a gap of 3.49 eV without spin–orbit coupling.", "Within 0.3 eV of their bottom, the conduction bands have minima at Γ (one valley).", "A null Seebeck coefficient at one doping is where the Fermi level would lie over 0.5 eV beyond the gap, which wasn't calculated.", "The remaining notes are on the crystal's structure and ground state.", "Learned potentials relaxed some other structures of this formula and put them higher, and DFT didn't calculate them, so one may still be lower."], "on_the_method": {"known_error": "In our only tests with gaps over 1 eV in r²SCAN, on three oxides and TiCoSb, whose gaps reach 2.2 eV, it fell short of all 14 measured coefficients, typically by a third."}}, "run_times": {"this_property": ["r²SCAN+SOC single point with band energies, 3 runs (16 atoms, 60 k-points): from 18 s (bands at 53 k-points) to 31 s (bands at 141 k-points) on 16 vCPUs (AMD EPYC), summing to 75 s.", "BoltzTraP2, band interpolation and Boltzmann transport (16 atoms, 8 bands, 237 irreducible k-points): 7 s on 4 vCPUs (AMD EPYC).", "BoltzTraP2, band interpolation and search for valleys (16 atoms, 8 bands, 237 irreducible k-points): 4 s on 4 vCPUs (AMD EPYC).", "Together these used 21 vCPU-minutes."]}}